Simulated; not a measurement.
{"property": "capture of carriers at a defect's level", "host": "tetragonal SrTiO₃", "formula": "SrTiO3", "space_group": "I4/mcm", "defect": "Hg on a site of Ti", "symbol": "Hg_Ti", "level": "(-1/-2)", "series": ["Capture at the levels of Hg_Ti in tetragonal SrTiO₃", "Capture at the (-1/-2) level of Hg_Ti in tetragonal SrTiO₃, alone and with a neighbouring defect", "Capture at the (-1/-2) level of defects on a site of Ti in tetragonal SrTiO₃", "Capture at the (-1/-2) level of Hg on a cation's site, in several hosts"], "method": "Every value is calculated by DFT, and not measured, in our plane-wave PAW DFT code. Each is under its method's name: the screened hybrid HSE06; DD-r²SCAN, which is r²SCAN with a share of 1/ε∞ = 0.177 of unscreened exact exchange; the middle-range hybrid HISS; or plain r²SCAN, whose gap is too narrow. The cell has 130 sites, on r²SCAN's lattice, with one mean-value k-point and smooth cutoffs centred on 510 eV (HSE06 and HISS) and 540 eV (DD-r²SCAN and r²SCAN). Each charge's start came from a search of many sites, shapes and spins in r²SCAN and HSE06. HSE06 relaxed those starts. To find two states that a downhill path joins, one charge's structure is then given the other charge and relaxed. Each method relaxed both states at those spins, and followed each along the line through the minima, with closed shells kept unpolarised. Lower electronic states were searched for at both minima's structures, and not at the other points. The points take a looser SCF tolerance than the default, which moved a test's energy by under 0.2 meV. Where the carrier leaves its orbital on the defect, the difference of the two curves is extended as a straight line. Levels have Kumagai and Oba's correction (Phys. Rev. B 89, 195205), and count from that method's own band edges. The ions beyond the cell are added, as a second vibration that a point charge displaces, to the relaxation energies, Huang–Rhys factors, light, barriers and cross-sections. Cross-sections follow Alkauskas, Yan and Van de Walle (Phys. Rev. B 90, 075202), on each method's anharmonic curves. All take HSE06's electron–phonon coupling with the bands within 26 meV of the edge, uncorrected for the cell's charge, and a point charge's Sommerfeld factor at HSE06's harmonic mean mass. That analysis is by our own code. There is no spin–orbit coupling, dispersion term, vibrational entropy or narrowing of the gap by vibrations.", "lab_check": {"result": "This kind missed most of the marks that were set before it was compared with measurements. Only its levels passed. The figures are HSE06's, mostly for Si, Ge and GaN, and no gate oxide or silicon nitride was checked.", "levels": "Passed in HSE06 and DD-r²SCAN, and missed in the other two. 55 of 57 were found, and missed by 0.13 eV on average (10% of the gap), and by up to 0.67. DD-r²SCAN's missed by 0.13, HISS's by 0.18 and r²SCAN's by 0.28. Differences within a host missed by 0.14 eV, which is 90% of their mean size, though those over 0.2 eV had the right sign in 93% of pairs. The only three in oxides (Ga₂O₃ and ZnO) were all about 0.4 eV too shallow (34 to 71% of their depth). HSE06's gaps of GaN and AlN are 8% too narrow, and the other hybrids' 5 to 16% too wide. Oxides' gaps may be further off.", "relaxation_energies": "Missed. 20 were too large by 0.17 eV on average (53% of the measured mean), as an offset and not a factor, and the other hybrids' were larger still. In GaN about 0.07 eV of that comes from how the measured ones are defined. Changes within a host were good to 28%, and those over 0.1 eV had the right sign in 96% of pairs. Ten phonon energies were 37% too low, largely as they leave out the ions beyond the cell.", "light": "Missed. All 16 energies were too low, by 0.45 eV on average (17%; DD-r²SCAN's missed by 12% and HISS's by 11%) and by up to 1.3 in ZnO, though changes over 0.2 eV within a host all had the right sign. Ten widths in GaN were within 11% on average, but their order was unreliable.", "cross_sections": "Missed badly. 30 of 44 got a value. The 16 that release under three times their relaxation energy were off by a median factor of 10, and by up to 10⁵. The other 14 were off by a median factor of about 6,000, and by up to 10¹⁰ or more, nearly all too low, as were all 7 at attractive centres.", "barriers": "Missed. The cross-sections' own had a value for only 11, which missed by 0.02 eV on average, or as much as their size. Of the 16 classical barriers on the curves, 8 were under 0.1 eV, and the rest were 0.12 to 2.3 eV. So a high barrier or a small cross-section here doesn't show that the real capture is slow."}, "known_error": "A random sample, of 69 levels of 25 defects, was repeated in HSE06 in a cell about twice as large, at one k-point. In gaps over 2 eV the levels moved by 0.3% of the gap on average, the relaxation energies by 1.5% of their mean and the barriers by 5% of theirs. In narrower gaps those were 1.3%, 7% and 27%, the last mostly in a few cases. Cross-sections typically moved under twofold, but at worst by over 10⁵ (in Ge). By the later, fuller set of those repeats, about one in nine distances between the minima, and one in seven Huang–Rhys factors, moved by 10% or more. Searching 26 crossings in all coordinates changed their barriers by about 20% of their mean, and lowered 5 by over 0.1 eV. In a small cell, VASP's HSE06 repeated 172 sums of the two relaxation energies to 0.3% of their mean in the wider gaps, and to 0.5% in the narrower. In one more it ended in another electronic state, and was 55% higher. A barrier that rests on an extended curve is rough. Searching 47 defects again, with three times the random moves, found a state that was over 0.1 eV lower at 5 of their 154 stable charges (3%), all in oxides.", "definitions": "Q is the mass-weighted distance along the straight line from the higher charge's minimum (x = 0) to the lower's (x = 1). A charge's relaxation energy is its energy at the other's structure above its own minimum. Its phonon energy is from the cell's curvature along Q about that minimum, and its Huang–Rhys factor counts the phonons in its relaxation. A barrier on the curves is the least classical energy at which the two states meet, with the carrier at its band's edge. Tunnelling or a crossing off the line can make a real activation energy far lower, and a repulsive centre's field adds to it. Marcus's is (released − λ)²/4λ, for the mean relaxation energy λ, where the two are within twofold. A capture is inverted if it releases more than the final charge's relaxation energy. Light's energies are vertical ones, between the level and that band's edge. They're given where they lie in the gap and both charges keep the carrier on the defect, and don't show that it glows. A width is at half height, for a Gaussian. It takes one vibration along the line for all those in the cell, and so is narrower than they would give wherever soft and stiff ones both take part. A cross-section is for direct capture by many phonons alone, into one final structure, and is the coefficient over √(3kT/m), with the density-of-states mass. It leaves out capture through excited or hydrogen-like states, other vibrations, Auger capture and light, so a real one can be far larger. The carrier is taken to be in its band, though many oxides trap holes by themselves. A host's atom between the sites, with an empty site beside it, has sometimes just swung aside by about 1 Å, with its bonds whole. A small v is a vacancy.", "notes_with_values_in_HSE06_unless_they_name_another_method": ["This host has a very soft polar vibration, so its values depend more than most on the cell and the lattice.", "Some of these results are doubtful; see the notes after them."], "band_gap_eV": {"HSE06": 3.35, "DD-r²SCAN": 3.75, "HISS": 4.06, "r²SCAN": 2.3}, "level_above_valence_band_eV": {"HSE06": 0.98, "DD-r²SCAN": 1.22, "HISS": 1.32, "r²SCAN": 0.61}, "distance_between_the_minima_u½Å": {"HSE06": 3.46, "DD-r²SCAN": 3.67, "HISS": 3.66, "r²SCAN": 7.11}, "longest_move_of_an_atom_Å": {"HSE06": 0.34, "DD-r²SCAN": 0.35, "HISS": 0.33, "r²SCAN": 0.51}, "part_of_each_relaxation_energy_from_ions_beyond_the_cell_eV": 0.31, "states": [{"charge": -1, "net_spin_μB": 1, "structure_in_HSE06": "One Hg lies on a 6-fold site of Ti, with 6 O at 2.09 to 2.26 Å.", "relaxation_energy_eV": {"HSE06": 0.95, "DD-r²SCAN": 0.97, "HISS": 1.12, "r²SCAN": 0.74}, "phonon_energy_meV": {"HSE06": 23, "DD-r²SCAN": 21, "HISS": 24, "r²SCAN": 14}, "Huang_Rhys_factor": {"HSE06": 32.0, "DD-r²SCAN": 34.0, "HISS": 38.0, "r²SCAN": 33.0}}, {"charge": -2, "net_spin_μB": 0, "structure_in_HSE06": "One Hg lies on a 6-fold site of Ti, with 6 O at 2.18 to 2.25 Å.", "relaxation_energy_eV": {"HSE06": 1.09, "DD-r²SCAN": 1.1, "HISS": 1.24, "r²SCAN": 0.9}, "phonon_energy_meV": {"HSE06": 24, "DD-r²SCAN": 23, "HISS": 24, "r²SCAN": 16}, "Huang_Rhys_factor": {"HSE06": 36.0, "DD-r²SCAN": 38.0, "HISS": 41.0, "r²SCAN": 41.0}}], "electron_capture": {"reaction": "Hg_Ti(-1) + e⁻ → Hg_Ti(-2)", "centre": "repulsive", "energy_released_eV": {"HSE06": 2.37, "DD-r²SCAN": 2.53, "HISS": 2.73, "r²SCAN": 1.69}, "Marcus's_barrier_eV": {"HSE06": 0.45, "DD-r²SCAN": 0.54, "HISS": 0.51, "r²SCAN": 0.23}, "emitted_light_eV": {"HSE06": 1.28, "DD-r²SCAN": 1.43, "HISS": 1.49, "r²SCAN": 0.79}, "its_width_at_0_K_eV": {"HSE06": 0.51, "DD-r²SCAN": 0.5, "HISS": 0.53, "r²SCAN": 0.42}, "absorbed_light_that_frees_the_carrier_eV": {"HSE06": 3.32, "DD-r²SCAN": 3.49, "HISS": 3.85}, "direct_multiphonon_cross_section_at_300_K_cm²": {"HSE06": 1.1e-19, "DD-r²SCAN": 1.5e-20, "HISS": 1.8e-20}, "its_range_among_the_hybrids_in_decades": 0.9, "in_HSE06": {"coupling_eV_per_u½Å": 0.023, "coupling_taken_at": "Hg_Ti(-1)", "Sommerfeld_factor_at_300_K": 0.83, "coefficient_at_300_K_cm³_per_s": 1.3e-12, "cross_section_cm²": {"150 K": 1.4e-20, "450 K": 5.8e-19}, "its_activation_energy_near_300_K_eV": 0.1}}, "hole_capture": {"reaction": "Hg_Ti(-2) + h⁺ → Hg_Ti(-1)", "centre": "attractive", "energy_released_eV": {"HSE06": 0.98, "DD-r²SCAN": 1.22, "HISS": 1.32, "r²SCAN": 0.61}, "barrier_rests_on_an_extended_curve_in": "HSE06, DD-r²SCAN, HISS and r²SCAN", "barrier_on_the_curves_eV": {"HSE06": 0.0, "DD-r²SCAN": 0.01, "HISS": 0.01, "r²SCAN": 0.02}, "Marcus's_barrier_eV": {"HSE06": 0.0, "DD-r²SCAN": 0.01, "HISS": 0.0, "r²SCAN": 0.01}, "emitted_light_eV": {"DD-r²SCAN": 0.26, "HISS": 0.21}, "absorbed_light_that_frees_the_carrier_eV": {"HSE06": 2.07, "DD-r²SCAN": 2.32, "HISS": 2.56, "r²SCAN": 1.52}, "doubts_on_the_cross_section": "An attractive centre often captures much faster through its hydrogen-like states.", "direct_multiphonon_cross_section_at_300_K_cm²": {"HSE06": 5.6e-15, "DD-r²SCAN": 4.5e-15, "HISS": 4.9e-15}, "its_range_among_the_hybrids_in_decades": 0.1, "in_HSE06": {"coupling_eV_per_u½Å": 0.0088, "coupling_taken_at": "Hg_Ti(-1)", "Sommerfeld_factor_at_300_K": 1.7, "coefficient_at_300_K_cm³_per_s": 3.7e-08, "cross_section_cm²": {"150 K": 1.1e-14, "450 K": 3.7e-15}, "its_activation_energy_near_300_K_eV": -0.03}}, "agreement_between_methods": {"the_level_lies": {"in the gap's lower half": "HSE06, DD-r²SCAN, HISS and r²SCAN"}, "the_lower_barrier_on_the_curves_is": {"the hole's": "HSE06, DD-r²SCAN, HISS and r²SCAN"}, "the_electron's_capture_is": {"inverted": "HSE06, DD-r²SCAN, HISS and r²SCAN"}, "the_hole's_capture_is": {"inverted": "HSE06, DD-r²SCAN and HISS", "not inverted": "r²SCAN"}, "range_of_λ_among_the_hybrids_as_percent_of_its_mean": 15}, "atoms_in_HSE06": {"orbital_that_takes_the_carrier": "By Löwdin's projections at x = 0.5 and one k-point, which can make like atoms differ, it has 24% on Hg1 (mostly d), 15% on O2 (mostly p), 14% on O1 (mostly p), 13% on O3 (mostly p) and 12% on O4 (mostly p), and 6% on the half of the atoms that is furthest from the defect.", "bonds_and_near_distances_that_change_most_Å_from_-1_to_-2": ["Sr5–O2 2.674 → 3.016", "Sr8–O2 2.922 → 2.624", "O4–Sr6 2.738 → 2.928", "O4–Sr1 2.846 → 2.666", "Sr4–O2 3.036 → 3.205", "Sr3–O8 2.849 → 3.002"], "columns": "atom | place at x = 0, in Å from the defect's middle | move to x = 1, in Å | moments at x = 0 and 1, in μB | Bader charges likewise", "nearest_atoms": ["Hg1 | 0.00 0.00 0.00 | 0.06 0.02 -0.03 | 0.28 0.00 | 1.35 1.14", "O1 | 1.50 -1.41 0.32 | 0.14 -0.01 0.05 | 0.16 0.00 | -1.22 -1.26", "O2 | 1.40 1.53 -0.25 | -0.13 0.30 0.11 | 0.16 0.00 | -1.23 -1.26", "O3 | -1.44 -1.51 0.32 | 0.03 -0.14 -0.01 | 0.14 0.00 | -1.22 -1.25", "O4 | -1.55 1.41 -0.22 | -0.20 -0.07 0.04 | 0.14 0.00 | -1.23 -1.25", "O5 | -0.15 -0.35 -2.21 | 0.06 0.05 0.04 | -0.01 0.00 | -1.26 -1.27", "O6 | -0.07 0.40 2.23 | -0.04 -0.06 -0.04 | -0.01 0.00 | -1.25 -1.25", "Sr1 | -2.75 0.02 1.96 | 0.02 0.00 -0.03 | 0.00 0.00 | 1.64 1.63", "Sr2 | 0.03 -2.79 1.96 | 0.02 0.01 0.00 | 0.00 0.00 | 1.63 1.63", "Sr3 | -2.75 0.03 -2.02 | 0.00 -0.03 -0.02 | 0.00 0.00 | 1.64 1.63", "Sr4 | 2.81 0.01 1.97 | 0.01 0.02 0.04 | 0.00 0.00 | 1.63 1.63", "Sr5 | 2.80 0.05 -1.98 | 0.00 -0.02 -0.03 | 0.00 0.00 | 1.64 1.63", "Sr6 | 0.00 2.81 -1.99 | -0.02 0.01 -0.03 | 0.00 0.00 | 1.64 1.63", "Sr7 | 0.00 -2.81 -2.00 | 0.00 0.02 0.00 | 0.00 0.00 | 1.63 1.63", "Sr8 | 0.01 2.86 1.95 | 0.02 -0.02 0.00 | 0.00 0.00 | 1.63 1.63", "O7 | 1.40 4.22 0.10 | 0.11 0.17 -0.01 | 0.00 0.00 | -1.35 -1.33", "O8 | -4.25 1.46 -0.07 | -0.12 0.10 0.02 | 0.00 0.00 | -1.34 -1.34"]}, "curves_in_HSE06": {"columns": "x | Q in u½Å | the cell's energy in eV above its own minimum, of Hg_Ti(-1) | of Hg_Ti(-2). Brackets mark a point that the curve leaves out, as one charge's electrons are changing their state there or before it, and a dash one that wasn't obtained.", "points": ["-1.68 | -5.81 | 2.639 | (5.411)", "-1.28 | -4.44 | 1.430 | 3.915", "-0.87 | -3.03 | 0.623 | 2.656", "-0.45 | -1.55 | 0.154 | 1.602", "0.00 | 0.00 | 0.000 | 0.776", "0.25 | 0.87 | 0.044 | 0.441", "0.50 | 1.73 | 0.172 | 0.198", "0.75 | 2.60 | 0.376 | 0.050", "1.00 | 3.46 | (0.640) | 0.000", "1.42 | 4.91 | (1.003) | 0.147", "1.84 | 6.38 | – | 0.615", "2.25 | 7.80 | – | 1.422", "2.66 | 9.21 | – | 2.629"]}, "host_crystal": {"primitive_cell_Å": ["-5.5178 0.0000 0.0000", "0.0000 -5.5178 0.0000", "2.7589 2.7589 3.9129"], "supercell_matrix": [[-2, 1, 0], [-1, -1, 1], [2, 1, 3]], "nearest_image_Å": 12.3, "means_over_directions_in_r²SCAN": {"optical_permittivity": 5.65, "static_permittivity": 335.0, "mean_longitudinal_optical_phonon_meV": 91}, "masses_of_one_band_and_valley_in_HSE06": {"electron": {"density_of_states": 1.0, "harmonic_mean": 0.59}, "hole": {"density_of_states": 3.2, "harmonic_mean": 1.2}}}, "notes_on_the_results": {"notes_with_values_in_HSE06_unless_they_name_another_method": ["Hg_Ti(-1) is never the lowest charge (a negative U), by at least 0.11 eV: +2 and -2 are equal at 1.09 eV from the valence band's edge.", "In HSE06, DD-r²SCAN, HISS and r²SCAN the carrier changes its orbital on the defect between the minima. The curves keep to one orbital, so barriers beyond that change are less sure.", "In r²SCAN an atom ended over 0.25 Å from its start, so the values are for another structure than HSE06's.", "In the search for starts, HSE06's perfect cell of this host gained energy by distorting, and a defect's two charges may take unequal parts of that gain."]}, "run_times": ["HSE06 relaxation and search for lower electronic states in our DFT code, 3 runs (130 atoms): 23 to 28 s each on one H100.", "HSE06 in our DFT code: both charges' relaxations, the points of both curves, and the searches for lower electronic states (130 atoms): 210 s on one H100.", "HSE06 relaxation of the perfect supercell, and band edges in the primitive cell, in our DFT code (130 atoms): 22 s on one H100.", "HSE06 electron–phonon couplings with the band edges in our DFT code (130 atoms): 110 s on one H100.", "DD-r²SCAN in our DFT code: both charges' relaxations, the points of both curves, and the searches for lower electronic states (130 atoms): 212 s on one H100.", "DD-r²SCAN relaxation of the perfect supercell, and band edges in the primitive cell, in our DFT code (130 atoms): 32 s on one H100.", "HISS in our DFT code: both charges' relaxations, the points of both curves, and the searches for lower electronic states (130 atoms): 304 s on one H100.", "HISS relaxation of the perfect supercell, and band edges in the primitive cell, in our DFT code (130 atoms): 38 s on one H100.", "r²SCAN in our DFT code: both charges' relaxations, the points of both curves, and the searches for lower electronic states (130 atoms): 736 s on 32 vCPUs (Intel Xeon 6975P-C).", "r²SCAN relaxation of the perfect supercell, and band edges in the primitive cell, in our DFT code (130 atoms): 18 s on 32 vCPUs (Intel Xeon)."]}